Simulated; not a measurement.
{"formula": "K2ThF6", "space_group": "P-62m", "property": "large polarons", "method": {"name": "r²SCAN, by Fröhlich's model and Feynman's solution of it, from the band masses, the Born charges and the vibrations at Γ", "program": "dft", "known_error": "In our tests on six simple semiconductors and halides, the electrons' coupling lay within 20% of the value that follows from measurements in five (listed by Devreese, arXiv:cond-mat/0004497) and was half of it in CuCl (whose measured phonon we took from memory), and holes, edges of d or f bands and compounds of Pb, Bi or Po weren't tested."}, "notes": ["Spin–orbit coupling is left out. Where an edge is made of the levels of Th, other than s levels, it can change that carrier's mass severalfold, and the other values change with the mass.", "Masses are in electron masses, at the polar phonons' energy from each band edge, and α is the Fröhlich coupling. The model leaves out short-range forces, which can trap a carrier whatever its α.", "Here k is in the reciprocal vectors of the cell that is given.", "The remaining notes are on the crystal's structure and ground state.", "The gap of a halide in r²SCAN is typically 25 to 35% too narrow, by our tests."], "caution": "The crystal's structure or ground state is in some doubt; see the notes after the results.", "structure": {"cell": {"a": 6.56, "c": 3.819}, "sites": [["K", "2c", "1/3", "2/3", 0], ["Th", "1b", 0, 0, 0.5], ["F", "3f", 0.2298, 0, 0], ["F", "3g", 0.6506, 0, 0.5]], "relaxed_in": "r²SCAN", "starting_structure": "a calculated one from the Materials Project"}, "values": {"electron_frohlich_coupling": 9.47, "electron_polaron_binding_meV": null, "electron_polaron_mass_m_e": null, "hole_frohlich_coupling": 13.7, "hole_polaron_binding_meV": null, "hole_polaron_mass_m_e": null, "mean_longitudinal_polar_phonon_meV": 46}, "ground_state": {"method": "r²SCAN", "program": "dft", "energy_above_hull_meV_per_atom": 0, "magnetic_order": "none"}, "notes_on_the_results": {"notes": ["ε∞ is 2.26 and ε₀ is 8.04, and 1/ε∞ − 1/ε₀, as a mean over directions, is 0.311. The longitudinal polar modes that screen most lie between 26 and 55 meV.", "Electrons, at Γ: the conductivity mass is 4.0, and α uses ⟨√m⟩² = 3.1. Summed over the polar modes, α is 9.47, and with a mean phonon of 46 meV the length √(ħ/2mω) is 5.1 Å. The polaron is bound by 571 meV, and its mass is 380. With the band's anisotropy, the coupling adds to the polaron's mass, to first order, as α = 10.50 would in a round band. The polaron's binding and mass count as no value, since so strongly coupled a carrier may well trap itself and hop, which a large polaron's model doesn't describe. Another valley at A, 0.11 eV further from the gap, is left out.", "Holes, at a point near k = (0.49, 0.03, 0.36): the conductivity mass is 6.8, and α uses ⟨√m⟩² = 6.7. Summed over the polar modes, α is 13.70, and with a mean phonon of 46 meV the length √(ħ/2mω) is 3.5 Å. The polaron is bound by 1050 meV, and its mass is 6300. With the band's anisotropy, the coupling adds to the polaron's mass, to first order, as α = 19.22 would in a round band. By direction and band, the masses run from about 2.4 to 23 or more, so one mass stands for them only roughly. The polaron's binding and mass count as no value, since so strongly coupled a carrier may well trap itself and hop, which a large polaron's model doesn't describe. Another valley at Γ, 0.06 eV further from the gap, is left out.", "Each band within 0.12 eV of an edge is calculated out to 0.4 Å⁻¹ from it, and interpolated smoothly between the calculated directions. The conductivity mass is from the carriers' mean squared speed in those bands, by Boltzmann's weights. Their kT is set to two fifths of the phonons' energy, so that a parabolic band's current would be carried at that energy.", "For the coupling and the range of masses, a band is taken as a parabola in each direction, which understates α and the polaron's mass where it flattens further out. Where it doesn't reach the phonons' energy, the parabola is fitted where it comes nearest to that, and is rough. In the coupling, a split-off band counts by its Boltzmann factor at 300 K, or is left out if it's over 0.04 eV away and flat in some direction. A polaron's mass is the conductivity mass times the factor that Feynman's whole solution gives for the ellipsoid that best fits its band.", "The remaining notes are on the crystal's structure and ground state.", "Learned potentials relaxed some other structures of this formula and put them higher, and DFT didn't calculate them, so one may still be lower."]}, "run_times": {"this_property": ["r²SCAN DFPT Γ-point phonons, permittivity and Born charges with their ground state (9 atoms, 96 k-points, further k-points of its own for the field's response): 13 s on 16 vCPUs (AMD EPYC).", "r²SCAN single point with band energies, 8 runs (9 atoms, 96 k-points): from 5 s (bands at 9 k-points) to 11 s (bands at 28 k-points) on 4 vCPUs, summing to 56 s.", "r²SCAN single point with band energies (9 atoms, 96 k-points, bands at 197 k-points): 7 s on 16 vCPUs (AMD EPYC).", "Together these used 9.1 vCPU-minutes."]}}